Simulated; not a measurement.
{"formula": "CsNaSnF6", "space_group": "P312", "property": "Mössbauer parameters", "of": {"nucleus": "119Sn"}, "method": {"name": "r²SCAN", "program": "dft", "known_error": "In our tests its isomer shifts missed 27 measured ones by 0.12 mm/s on average, and its splittings were typically a quarter off, and too large for tin(II)."}, "notes": ["The parameters are for atoms at rest. Velocities are for the γ ray of 23.87 keV. The splitting has the sign of eQVzz, for the excited level's tabulated quadrupole moment Q of −132 mb (Stone, IAEA, INDC(NDS)-0833, 2021).", "The isomer shift is against CaSnO₃ or SnO₂, from the density at the nucleus by a straight line that is fitted to the measured shifts of 27 sites. How well it ranks similar crystals hasn't been tested.", "Spin–orbit coupling is left out, which can move the gradients at and beside Sn. In our tests it moved some heavy elements' by next to nothing, and Bi's in Bi₂Se₃ by over half.", "The remaining notes are on the crystal's structure and ground state.", "The gap of a halide in r²SCAN is typically 25 to 35% too narrow, by our tests."], "structure": {"cell": {"a": 5.815, "c": 6.305}, "sites": [["Cs", "1a", 0, 0, 0], ["Na", "1d", "1/3", "2/3", 0.5], ["Sn", "1f", "2/3", "1/3", 0.5], ["F", "6l", 0.4007, 0.0415, 0.6784]], "relaxed_in": "r²SCAN", "starting_structure": "a calculated one from the Alexandria database"}, "values": {"sites": {"Sn": {"isomer_shift_mm_per_s": -0.25, "quadrupole_splitting_mm_per_s": -0.09, "Vzz_1e21_V_per_m2": 1.08, "asymmetry": 0, "Vzz_axis": "along c"}}}, "ground_state": {"method": "r²SCAN", "program": "dft", "energy_above_hull_meV_per_atom": 25, "magnetic_order": "none"}, "notes_on_the_results": {"notes": ["By Löwdin's projections, Sn's valence shell holds 0.72 s and 1.22 p electrons, of which the p orbital along the axis of Vzz holds 0.40 electrons, and the two across it 0.41 each on average. These counts move charge from anions to cations, so they compare only between sites with like neighbours, and to about 0.03 electron. In our tests an imbalance of under 0.2 electron followed the gradient poorly. In a few test crystals an s electron was worth about +3.6 mm/s of shift, and a p electron −0.4.", "The remaining notes are on the crystal's structure and ground state.", "The crystal lies 25 meV per atom above another structure of this formula, a measured one (COD 1534509) in space group Pbcn."]}, "run_times": {"this_property": ["r²SCAN single point with electric field gradients (9 atoms, 294 k-points): 12 s on 4 vCPUs (Intel Xeon).", "r²SCAN single point (9 atoms, 294 k-points): 19 s on 4 vCPUs (Intel Xeon).", "Together these used 2.1 vCPU-minutes."]}}